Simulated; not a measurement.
{"formula": "BN", "space_group": "P6_3mc", "property": "point defect", "of": {"defect": "B vacancy"}, "method": {"name": "HSE06 supercell at one k-point, with the atoms held where r²SCAN left them after a search in PBEsol, and corrected for its size", "program": "VASP 6.6.1, with our DFT code for the band gap and the permittivities, and pydefect 0.10.1 for the correction", "known_error": "This sort of defect wasn't checked systematically, but donors' levels deeper than 0.1 eV were 0.3 eV from measured ones on average, and anion vacancies' 0.5 eV; it binds localised holes less deeply than our study in r²SCAN, by up to 2 eV in the widest gaps."}, "notes": ["Charges from +3 to −3 were calculated, in a supercell of 128 atoms whose images lie 9.8 Å apart. There, at one mean-value k-point, away from Γ, VASP relaxed 40 defect structures with PBEsol, and then, with r²SCAN, the best at each charge that the defect held. A relaxation stops, often at its first step in the second functional, once it is predicted to gain under 4 meV more in the first or 8 meV in the second, and that gain is counted. One that runs out of steps may have up to 50 meV left. The size correction (after Kumagai and Oba) uses a static permittivity of 6.7 to 7.2 by axis.", "The remaining notes are on the crystal's structure and ground state.", "The gap in r²SCAN is typically 20 to 30% too narrow, by our tests."], "caution": "Some of these results are doubtful; see the notes after them.", "values": {"stable_charges": null, "transition_levels": null}, "structure": {"cell": {"a": 2.544, "c": 4.208}, "sites": [["B", "2b", "1/3", "2/3", 0], ["N", "2b", "1/3", "2/3", 0.3746]], "relaxed_in": "r²SCAN", "starting_structure": "a calculated one from the Materials Project"}, "ground_state": {"method": "r²SCAN", "program": "our DFT code", "energy_above_hull_meV_per_atom": 78, "magnetic_order": "none"}, "notes_on_the_results": {"notes": ["VASP then ran HSE06 on eight of the defect's structures and on the perfect cell, with the atoms held. Those are the states that were stable in r²SCAN or might become so, and the hybrid hasn't tested any other charge. The valence-band top is the perfect cell's highest level, moved by r²SCAN's step from its k-point to the true top, and the gap of 6.5 eV is HSE06's by our DFT code.", "Its levels in HSE06 aren't settled, since not every run finished soundly.", "Counting from the valence-band top, the study from r²SCAN's energies, in the same gap, has (+3/0) at 0.44 eV; (0/−1) at 2.11 eV; (−1/−2) unsettled at 2.70 eV; (−2/−3) at 3.71 eV. That study's energy at a charge of −2 isn't plain r²SCAN's, whose self-interaction tends to spread a carrier. The trapped hole's energy is taken from its orbital, as calculated in the same structure without that carrier. Not all of that study's levels are settled.", "These further numbers aren't settled. By HSE06's own states, at +3, +2, 0, −1, −2 and −3, (+3/0) lies 0.53 eV above the valence-band top, (0/−1) lies 2.08 eV above the valence-band top, (−1/−2) lies 2.60 eV above the valence-band top and (−2/−3) lies 3.19 eV below the conduction-band bottom.", "The remaining notes are on the crystal's structure and ground state.", "The crystal lies 78 meV per atom above another structure of this formula, a measured one (COD 9008997) in space group P6_3/mmc, whose strongest bonds, judged by their lengths, form layers."]}, "run_times": {"this_property": ["Our DFT code, r²SCAN single point (4 atoms, 486 k-points): 4 s on 4 vCPUs (AMD EPYC).", "Our DFT code, HSE06 single point with band energies, 2 runs (4 atoms, 320 k-points, bands at 1 k-point): 5 to 6 s each on 16 vCPUs (AMD EPYC).", "Our DFT code, r²SCAN single point with band energies (4 atoms, 1,008 k-points, bands at 4 k-points): 5 s on 4 vCPUs (AMD EPYC).", "Our DFT code, r²SCAN DFPT Γ-point phonons, permittivity and Born charges with their ground state (4 atoms, 486 k-points, further k-points of its own for the field's response): 9 s on 4 vCPUs (AMD EPYC).", "pydefect, finite-size charge corrections, 56 runs: 2 to 8 s each on 4 vCPUs (AMD EPYC), summing to 2.6 min.", "Its runs, timed or not, include those on the perfect crystal, and the semilocal search for the defect's structures."]}}